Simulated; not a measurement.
{"formula": "Na2Ti(BO3)2", "space_group": "C2/m", "property": "Bader charges", "method": {"name": "r²SCAN, with Bader's analysis of the density", "program": "our DFT code", "known_error": "In our tests on over 100 crystals, our DFT code's and VASP's mean charges of an element differed by 0.01 e in the median, and by about 0.3 e at most, in perchlorates, where our DFT code's match a calculation with all the electrons."}, "notes": ["A Bader charge is not an oxidation state: in a salt it's usually smaller, and in an alloy it also counts how the atoms share the space.", "Our own script averages the atoms' charges, and gives any maximum of the density on a bond between two like atoms of a non-metal or metalloid to those atoms.", "The remaining notes are on the crystal's structure and ground state.", "The gap in r²SCAN is typically 20 to 30% too narrow, by our tests."], "structure": {"cell": {"a": 8.514, "b": 5.078, "c": 5.912, "beta": 118.1}, "sites": [["Na", "4i", 0.1982, 0, 0.6461], ["Ti", "2a", 0, 0, 0], ["B", "4i", 0.4315, 0, 0.2154], ["O", "4i", 0.2539, 0, 0.1382], ["O", "8j", 0.0245, 0.2674, 0.2559]], "relaxed_in": "r²SCAN", "starting_structure": "a calculated one from the Alexandria database"}, "values": {"mean_charges_e": {"Na": 0.9, "Ti": 2.42, "B": 2.41, "O": -1.51}, "mean_basin_volumes_Å3": {"Na": 8.2, "Ti": 6.7, "B": 1.5, "O": 14.4}}, "ground_state": {"method": "r²SCAN", "program": "our DFT code", "energy_above_hull_meV_per_atom": 8, "magnetic_order": "none"}, "run_times": {"this_property": ["Our DFT code, r²SCAN single point with Bader charges (11 atoms, 360 k-points): 40 s on 4 vCPUs (Intel Xeon)."]}}